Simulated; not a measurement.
{"formula": "LaGaO3", "space_group": "Imma", "property": "large polarons", "method": {"name": "r²SCAN, by Fröhlich's model and Feynman's solution of it, from the band masses, the Born charges and the vibrations at Γ", "program": "dft", "known_error": "In our tests on six simple semiconductors and halides, the electrons' coupling lay within 20% of the value that follows from measurements in five (listed by Devreese, arXiv:cond-mat/0004497) and was half of it in CuCl (whose measured phonon we took from memory), and holes, edges of d or f bands and compounds of Pb, Bi or Po weren't tested."}, "notes": ["Masses are in electron masses, at the polar phonons' energy from each band edge, and α is the Fröhlich coupling. The model leaves out short-range forces, which can trap a carrier whatever its α.", "Here k is in the reciprocal vectors of the cell that is given.", "The remaining notes are on the crystal's structure and ground state.", "A measured crystal that otherwise matches it is reported with a distortion to a lower symmetry, which the calculated one lacks.", "The gap in r²SCAN is typically 20 to 30% too narrow, by our tests."], "values": {"electron_frohlich_coupling": 1.72, "electron_polaron_binding_meV": 117, "electron_polaron_mass_m_e": 0.61, "hole_frohlich_coupling": null, "hole_polaron_binding_meV": null, "hole_polaron_mass_m_e": null, "mean_longitudinal_polar_phonon_meV": 67}, "structure": {"cell": {"a": 5.487, "b": 7.759, "c": 5.539}, "sites": [["La", "4e", 0, 0.25, 0.4943], ["Ga", "4a", 0, 0, 0], ["O", "4e", 0, 0.25, 0.9273], ["O", "8g", 0.25, 0.0394, 0.25]], "relaxed_in": "r²SCAN", "starting_structure": "a calculated one from the Materials Project"}, "ground_state": {"method": "r²SCAN", "program": "dft", "energy_above_hull_meV_per_atom": 0, "magnetic_order": "none"}, "notes_on_the_results": {"notes": ["ε∞ is 4.65 and ε₀ is 27.9, and 1/ε∞ − 1/ε₀, as a mean over directions, is 0.179. The longitudinal polar modes that screen most lie between 60 and 82 meV.", "Electrons, at Γ: the conductivity mass is 0.44, and α uses ⟨√m⟩² = 0.44. Summed over the polar modes, α is 1.72, and with a mean phonon of 67 meV the length √(ħ/2mω) is 11.4 Å. The polaron is bound by 117 meV, and its mass is 0.61.", "Holes, at the zone-boundary point k = (0.5, 0, 0.5): the conductivity mass is 1.6, and α uses ⟨√m⟩² = 1.8. Summed over the polar modes, α is 3.49, and with a mean phonon of 66 meV the length √(ħ/2mω) is 5.6 Å. The polaron is bound by 244 meV, and its mass is 3.4. So heavy a carrier, with so short a length, may really be a small polaron, which this model doesn't describe. None of these numbers for the holes counts as a value, since in r²SCAN another valley at a point near k = (0, 0, 0.62), or a flat stretch of the band, lies within 0.05 eV of their edge, and the model leaves that out."]}, "run_times": {"this_property": ["r²SCAN DFPT Γ-point phonons, permittivity and Born charges with their ground state (10 atoms, 72 k-points, further k-points of its own for the field's response): 16 s on 16 vCPUs (AMD EPYC).", "r²SCAN single point with band energies, 4 runs (10 atoms, 72 k-points): from 8 s (bands at 34 k-points) to 16 s (bands at 105 k-points) on 4 vCPUs (AMD EPYC), summing to 42 s.", "Together these used 7.1 vCPU-minutes."]}}